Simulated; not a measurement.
{"formula": "BaLaAsO", "space_group": "Pmc2_1", "property": "refractive index and optical absorption", "method": {"name": "r²SCAN+rVV10 by independent particles, moved to HSE06's gap, without excitons, local fields, phonons or spin–orbit coupling", "program": "dft", "known_error": "In our tests on 54 crystals with direct gaps over 1.2 eV, it missed the refractive index measured below the gap by 3% on average, while Abbe numbers were about a quarter too high, and absorption near the edge was often only half the measured."}, "notes": ["r²SCAN+rVV10 misplaces the f levels of La, so the transitions from or to them are unreliable.", "The onsets share the error of HSE06's gap. In our tests on 150 semiconductors to which it gave 1 to 4 eV, HSE06 missed the measured gap by 0.3 eV on average, and was up to about 1 eV too narrow in ionic ones."], "caution": "Some of these results are doubtful; see the notes after them.", "values": {"refractive_index_at_long_wavelengths": 2.75, "electronic_permittivity": 7.55, "refractive_index_at_589_nm": 3.23, "refractive_index_at_589_nm_by_polarisation": {"along a": 3.12, "along b": 2.95, "along c": 3.59}, "birefringence_at_long_wavelengths": 0.28, "birefringence_at_589_nm": 0.635, "abbe_number": null, "onset_of_direct_absorption_at_1_per_μm_eV": 1.11, "onset_above_band_gap_eV": 0.09, "onset_of_direct_absorption_at_10_per_μm_eV": 2.2, "direct_absorption_at_589_nm_per_μm": 6.0, "efficiency_of_an_ideal_solar_cell_0.5_μm_thick_by_direct_absorption_percent": 28.9}, "structure": {"cell": {"a": 4.553, "b": 7.284, "c": 7.125}, "sites": [["Ba", "2a", 0, 0.1362, 0], ["La", "2b", 0.5, 0.4733, 0.3065], ["As", "2a", 0, 0.314, 0.5569], ["O", "2b", 0.5, 0.2901, 0.0389]], "relaxed_in": "r²SCAN+rVV10", "starting_structure": "a calculated one from the Open Quantum Materials Database"}, "ground_state": {"method": "r²SCAN+rVV10", "program": "dft", "energy_above_hull_meV_per_atom": 129, "magnetic_order": "none"}, "notes_on_the_results": {"notes": ["Every transition is moved up by 0.20 eV, which makes the least direct gap 1.02 eV, as in HSE06. That is also its band gap.", "The transition across r²SCAN+rVV10's least direct gap, at Γ, is weak: its Kane energy 2|p|²/m is 0.88 eV, as a mean over polarisations (2.6 along a, 0.00 along b and 0.00 along c). The first transition at that point whose mean Kane energy is 1 eV or more lies 0.55 eV higher.", "Some polarisation reaches 1 per μm at 1.03 eV, and at 1.60 eV all of them do, a spread of 0.57 eV. By axis, it is first reached at 1.03 eV along a, 1.60 eV along b and 1.58 eV along c.", "Up to 8 eV, the mean ε₂, smoothed by 0.1 eV, has a peak of 8.5 at 3.6 eV.", "Light of 589 nm lies above the direct gap, so the index there is the real part of a complex one, which we haven't tested and which can change fast with the wavelength. The mean index rises by 0.2813 from 656 to 486 nm, for an Abbe number of 8.0, which doesn't count, since the crystal absorbs at or near those wavelengths.", "Sunlight (AM1.5G) offers 47.2 mA/cm² above the band gap of 1.02 eV, of which a film 500 nm thick on a mirror, with no reflection at its front, absorbs 43.2. With only the radiative loss of a perfect absorber with that gap, a film's efficiency would be 28.9%.", "The remaining notes are on the crystal's structure and ground state.", "At its size, the gap in r²SCAN+rVV10 is typically 20 to 40% too narrow, by our tests, and can be under half the real one."]}, "run_times": {"this_property": ["HSE06 single point with band energies (8 atoms, 72 k-points, bands at 2 k-points): 27 s on 16 vCPUs (AMD EPYC).", "r²SCAN+rVV10 single point with independent-particle optics (8 atoms, 144 k-points, 72-point k-mesh for the optics, 118 bands, k·p interpolation between the k-points): 62 s on 4 vCPUs (AMD EPYC).", "r²SCAN+rVV10 single point with independent-particle optics (8 atoms, 144 k-points, 1 k-point for the optics, 48 empty bands): 34 s on 4 vCPUs (AMD EPYC).", "Together these used 14 vCPU-minutes."]}}